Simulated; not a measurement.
{"formula": "GdYSe2F2", "space_group": "P4mm", "property": "electric field gradients and quadrupole couplings", "method": {"name": "r²SCAN", "program": "dft", "known_error": "In our tests on 74 crystals, none a known magnet or with a U, 83 quadrupole couplings lay typically 10% from the measured ones, but small ones can be far off, and in four salts with nearly degenerate d orbitals Fe's Mössbauer splittings were mostly 1.6 to 3 times too large."}, "notes": ["The gradients are for atoms at rest. Vzz is the tensor's principal value of largest size. A coupling is the size of eQVzz/h, for the isotope's tabulated quadrupole moment Q (Stone, IAEA, INDC(NDS)-0833, 2021). A site's number counts its element's sites in the structure's order.", "Spin–orbit coupling is left out, which can move the gradients at and beside Gd. In our tests it moved some heavy elements' by next to nothing, and Bi's in Bi₂Se₃ by over half.", "The gradient at Gd is less sure than the known error says: in our tests on three metals, Gd's was 0.4 to 1.6 times the measured one.", "The gradients are those of the magnetic state, whose order, uneven filling of the orbitals or slight distortion can give a site a gradient or an asymmetry that the structure's symmetry forbids. Where it makes a site's atoms differ, the largest is given. An NQR line leaves out the hyperfine field of that order, which would split it.", "The remaining notes are on the crystal's structure and ground state.", "The gap in r²SCAN is typically 20 to 30% too narrow, by our tests.", "r²SCAN can choose the wrong magnetic order, or give one to a crystal that really has none."], "caution": "Some of these results are doubtful; see the notes after them.", "structure": {"cell": {"a": 3.903, "c": 7.093}, "sites": [["Gd", "1a", 0, 0, 0], ["Y", "1b", 0.5, 0.5, 0.4316], ["Se", "1a", 0, 0, 0.5698], ["Se", "1b", 0.5, 0.5, 0.8606], ["F", "2c", 0.5, 0, 0.2189]], "relaxed_in": "r²SCAN", "starting_structure": "a calculated one from the Open Quantum Materials Database"}, "values": {"sites": {"Gd": {"Vzz_1e21_V_per_m2": 6.31, "asymmetry": 0.0, "Vzz_axis": "along c", "isotope": "155Gd", "quadrupole_coupling_size_MHz": 194, "highest_NQR_line_MHz": 96.9}, "Y": {"Vzz_1e21_V_per_m2": 3.64, "asymmetry": 0.0}, "Se1": {"Vzz_1e21_V_per_m2": -5.37, "asymmetry": 0.0}, "Se2": {"Vzz_1e21_V_per_m2": -3.98, "asymmetry": 0.0}, "F": {"Vzz_1e21_V_per_m2": -0.79, "asymmetry": 0.84}}}, "ground_state": {"method": "r²SCAN", "program": "dft", "energy_above_hull_meV_per_atom": 20, "magnetic_order": "antiferromagnetic"}, "notes_on_the_results": {"notes": ["Where the asymmetry is near 1, Vzz's sign and axis say little."]}, "run_times": {"this_property": ["r²SCAN single point with electric field gradients (12 atoms, 250 k-points, spin-polarised): 41 s on 16 vCPUs (Intel Xeon)."]}}